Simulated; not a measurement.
{"formula": "Mg14CoMnO16", "space_group": "Pmmm", "property": "effective masses", "method": {"name": "r²SCAN+U without spin–orbit coupling or phonons, as the bare bands' conductivity masses, averaged over each edge's carriers at 300 K", "program": "The DFT code and BoltzTraP2 26.3.1"}, "notes": ["A carrier's mass is the harmonic mean over directions.", "The distance to the next band is the least at one k-point, among the states within 0.1 eV of the edge.", "The moments are held in their order, which a real crystal may have lost at 300 K. Another order, even of nearly the same energy, can halve or double a heavy mass.", "Values are capped at 50 mₑ. A heavier mass is only rough, and the interpolation's noise can make it far too light.", "The calculated cell is nearly 32 copies of a smaller one. That folds the bands, so the next band can be the same one, brought from another wavevector.", "These masses can depend strongly on the U, and with the same U two codes differed by a quarter in one of our tests. Real carriers in such a crystal may hop as small polarons, which are left out.", "The remaining notes are on the crystal's structure and ground state.", "In our tests on oxides, the gap in r²SCAN with a U missed measured ones by 0.5 eV on average, and was about as often too wide as too narrow.", "r²SCAN+U can choose the wrong magnetic order, or give one to a crystal that really has none."], "caution": "Some of these results are doubtful; see the notes after them.", "structure": {"cell": {"a": 4.226, "b": 8.458, "c": 8.45}, "sites": [["Mg", "1a", 0, 0, 0], ["Mg", "1c", 0, 0, 0.5], ["Mg", "2o", 0.5, 0.2501, 0], ["Mg", "2p", 0.5, 0.248, 0.5], ["Mg", "2s", 0.5, 0, 0.2496], ["Mg", "2t", 0.5, 0.5, 0.2477], ["Mg", "4u", 0, 0.2489, 0.2486], ["Co", "1e", 0, 0.5, 0], ["Mn", "1g", 0, 0.5, 0.5], ["O", "1b", 0.5, 0, 0], ["O", "1d", 0.5, 0, 0.5], ["O", "1f", 0.5, 0.5, 0], ["O", "1h", 0.5, 0.5, 0.5], ["O", "2m", 0, 0.2454, 0], ["O", "2n", 0, 0.2427, 0.5], ["O", "2q", 0, 0, 0.2493], ["O", "2r", 0, 0.5, 0.2456], ["O", "4v", 0.5, 0.2509, 0.25]], "relaxed_in": "r²SCAN+U (U = 2.3 eV on Co and 1.7 eV on Mn)", "starting_structure": "a calculated one from the Materials Project"}, "values": {"electron_mass_mₑ": "over 50", "electron_masses_by_direction_mₑ": {"along c": 46, "along a": "over 50", "along b": "over 50"}, "electron_density_of_states_mass_mₑ": 16, "effective_density_of_conduction_states_at_300_K_per_cm3": 1.6e+21, "distance_to_the_next_conduction_band_of_its_spin_eV": 0.82, "hole_mass_mₑ": 2.6, "hole_masses_by_direction_mₑ": {"along a": 1.1, "along c": 4.2, "along b": "over 50"}, "hole_density_of_states_mass_mₑ": 3.8, "effective_density_of_valence_states_at_300_K_per_cm3": 1.9e+20, "distance_to_the_next_valence_band_of_its_spin_eV": 0.12}, "ground_state": {"method": "r²SCAN+U", "program": "dft", "energy_above_hull_meV_per_atom": 8, "magnetic_order": "antiferromagnetic"}, "notes_on_the_results": {"notes": ["Electrons: 45.8 mₑ along c, 160 along a and 3600 along b, with a harmonic mean of 110. Their density-of-states mass, with all bands and valleys, is 15.9 mₑ. At the edge's own wavevector, the next band of its spin lies 1.25 eV higher. Among the states within 0.1 eV of the edge, that vertical distance falls to about 0.82 eV.", "Holes: 1.08 mₑ along a, 4.24 along c and 71 along b, with a harmonic mean of 2.56. Their density-of-states mass, with all bands and valleys, is 3.84 mₑ. At the edge's own wavevector, the next band of its spin lies 0.20 eV lower. Among the states within 0.1 eV of the edge, that vertical distance falls to about 0.12 eV.", "The remaining notes are on the crystal's structure and ground state.", "The lowest calculated mixture of competing phases rests on the fitted energy of Co, with which that metal's compounds are usually off by 0.1 eV for each of its atoms, and seldom by over 0.3. Alloys and other metal-rich compounds of Co are left out in r²SCAN+U, and one of them might lower the mixture."], "on_the_method": {"known_error": "We have no test on magnets or on bands as narrow as its electrons', whose masses depend strongly on the functional and the U, and whose real carriers often hop as small polarons."}}, "run_times": {"this_property": ["r²SCAN+U single point with band energies, 7 runs (64 atoms, 90 k-points, spin-polarised): from 78 s (bands at 50 k-points) to 4.9 min (bands at 261 k-points) on 16 vCPUs (AMD EPYC), summing to 24 min.", "BoltzTraP2, band interpolation and Boltzmann transport (64 atoms, 6 bands, 561 irreducible k-points): 4 s on 4 vCPUs (AMD EPYC).", "Together these used 6.5 vCPU-hours."]}}